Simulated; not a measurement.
{"formula": "Mg8Ir2Bi3", "space_group": "Cmmm", "property": "plasma frequency and Fermi velocity", "method": {"name": "r²SCAN", "program": "The DFT code and BoltzTraP2 26.3.1", "known_error": "In our tests on 28 metals, its plasma frequencies missed the measured ones by 13% in the median and were mostly too high, most of all in the magnets Fe and FeSn, at 1.7 and 2.6 times the measured."}, "notes": ["BoltzTraP2 interpolated the bands from 833 irreducible k-points. The sums over the Fermi surface are at 300 K, without spin–orbit coupling. The plasma frequency is Drude's, unscreened. All electrons are taken to have one mean free path λ, which isn't calculated. Correlations that make electrons heavier are left out."], "structure": {"cell": {"a": 9.099, "b": 13.946, "c": 4.701}, "sites": [["Mg", "4i", 0, 0.1826, 0], ["Mg", "4i", 0, 0.376, 0], ["Mg", "8q", 0.214, 0.1497, 0.5], ["Ir", "4j", 0, 0.2856, 0.5], ["Bi", "2c", 0.5, 0, 0.5], ["Bi", "4g", 0.1775, 0, 0]], "relaxed_in": "r²SCAN", "starting_structure": "a calculated one from the Alexandria database"}, "values": {"plasma_frequency_eV": 3.34, "rms_fermi_velocity_1e5_m_per_s": 5.42, "resistivity_times_mean_free_path_1e-16_ohm_m2": 26.0, "lowest_plasma_frequency_eV": 2.22, "highest_plasma_frequency_eV": 3.91, "resistivity_times_mean_free_path_along_best_axis_1e-16_ohm_m2": 21.3, "resistivity_times_mean_free_path_along_worst_axis_1e-16_ohm_m2": 45.3}, "ground_state": {"method": "r²SCAN", "program": "dft", "energy_above_hull_meV_per_atom": 125, "magnetic_order": "none"}, "notes_on_the_results": {"notes": ["The plasma frequency is 3.91 eV along c, 3.63 along a and 2.22 along b, with a root mean square of 3.34. On their own k-mesh, these sums have 0.33 states per eV and atom at the Fermi level.", "The resistivity times λ is 21.3 × 10⁻¹⁶ Ω m² along a, 21.6 along c and 45.3 along b, with a harmonic mean of 26.0.", "The remaining notes are on the crystal's structure and ground state.", "Spin–orbit coupling takes the ground state's density of states at the Fermi level from 0.34 to 0.41 per eV per atom."]}, "run_times": {"this_property": ["r²SCAN single point with band energies, 7 runs (13 atoms, 144 k-points): from 13 s (bands at 54 k-points) to 55 s (bands at 833 k-points) on 16 vCPUs (Intel Xeon), summing to 3.5 min.", "BoltzTraP2, band interpolation and Boltzmann transport, 4 runs (13 atoms, 6 bands): from 8 s (54 irreducible k-points) to 9 s (833 irreducible k-points) on 4 vCPUs (AMD EPYC), summing to 34 s.", "Together these used 59 vCPU-minutes."]}}